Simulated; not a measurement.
{"material": "amorphous Si₀.₆Ti₀.₄O₂ on Ge", "family": "amorphous insulators on silicon, germanium and other cubic channels", "design": {"channel": "Ge", "host": "Si", "guest": "Ti", "share": 0.4, "nitrogen": 0}, "what": "band alignment of amorphous Si₀.₆Ti₀.₄O₂ and Ge(001), as the mean of 10 stacks", "method": "A stack is periodic, with two abrupt interfaces on Ge(001), and has no native oxide, interlayer, hydrogen or fixed charge. The insulator has just enough extra anions to take the electrons of the faces' cut bonds. The insulator was melted and quenched between the faces by the learned potential PET-MAD, with every mass set to 25 u, under restraints that keep the channel whole, its back bonds free of anions, the anions apart and the film unpolarised. Then r²SCAN relaxed it for up to about eight steps at one k-point, with the channel's inner planes held, and lined up the two sides by the potentials at their atoms. The insulator's edges are medians over 6 cells of the glass alone, which PET-MAD quenched and r²SCAN relaxed. They are from PBE0 with 1/ε∞ of exact exchange, in one snapshot of PET-MAD's zero-point and 300 K vibrations. The channel's edges are HSE06's at r²SCAN's lattice, with the valence edge raised as spin–orbit coupling raises r²SCAN's. The code is our DFT code, but for the channel's lattice and spin–orbit shift and the glass's ε∞, which are VASP's. The optical permittivity is from r²SCAN in VASP.", "check_against_measurements": {"summary": "This method failed its check, against internal photoemission from one group on 12 channels and photoemission from seven groups on silicon. Between channels, a change in the insulator's conduction edge over the channel's valence edge was 0.68 eV off (root mean square), where 0.5 was allowed and predicting no change gives 0.70. A change of insulator was 0.69 eV off for electrons, against 0.64, and 0.87 for holes, against 0.92. Without silica, both were about twice as far off as predicting no change. Against internal photoemission, the conduction edges of insulators other than silica lay 0.5 eV too low on silicon, on average, and 0.5 eV too high on germanium. Barriers for holes were 0.7 eV too high on average, and Al₂O₃'s and HfO₂'s on silicon 0.9 to 2.3 eV too high. Nine of the alloy channels weren't compared, SiGe among them. The channel's gap, which the barrier for electrons subtracts, is unchecked, as are the density, the permittivity and the bonds.", "properties": {}}, "caveats": ["The potential feels no long-range field, and it sets where the ions near the interface end up, and so the interface's dipole. Melting eight pairs again in r²SCAN moved their mean barriers by up to 0.7 eV, and the standard errors leave that out.", "A stack has a gap if r²SCAN gives it over 0.3 eV at its one k-point. The others are averaged in, and the mean is unsound if they are the majority.", "By our own rule, a cell is partly crystallised if its cations' strongest Bragg peak is over half a perfect crystal's. Glassy ones have 0.15 to 0.4 of it, and some lie between.", "The hybrid's gaps of these glasses can miss those of real films by about 2 eV either way. Silica's is 9.9 eV against a measured 8.9 (Afanas'ev and Stesmans, 2000)."], "percent_of_stacks_with_a_gap": 80.0, "channel_gap_ev": 0.618, "values": {"electron_barrier_ev": 2.337, "hole_barrier_ev": 4.111, "insulator_gap_ev": 7.066, "density_g_cm3": 2.41, "optical_permittivity": 2.713}, "standard_errors_of_sampling": {"electron_barrier_ev": 0.24, "hole_barrier_ev": 0.229, "insulator_gap_ev": 0.248, "density_g_cm3": 0.04, "optical_permittivity": 0.055}, "standard_deviation_between_stacks_ev": 0.606, "with_the_glass_edges_from": {"r2scan": {"electron_barrier_ev": 1.129, "hole_barrier_ev": 2.317}, "hse06": {"electron_barrier_ev": 1.595, "hole_barrier_ev": 3.09}, "dielectric_dependent_pbe0_at_rest": {"electron_barrier_ev": 2.431, "hole_barrier_ev": 4.252}}, "partly_crystallised_but_counted_with_the_rest": {"stacks": "0 of 10", "cells_of_the_glass": "0 of 6"}, "definitions": "The barrier for holes is the channel's valence edge less the insulator's, and that for electrons is the insulator's conduction edge less the channel's. By our own rule, the glass's valence edge passes over one filled level for every 20 anions, which in oxides usually puts it 0.2 to 0.7 eV under the highest, and with nitrogen can put it further. Its conduction edge passes over up to as many empty levels that are spread over fewer than ten atoms.", "run_times": ["r²SCAN and HSE06 on the channel's crystal in our DFT code (8 atoms): 44 s on 16 vCPUs (Intel Xeon).", "melt, quench and vibrations of the glass with PET-MAD, 6 runs (111 atoms): 844 to 1,694 s each on 4 vCPUs (AMD EPYC, Intel Xeon).", "r²SCAN relaxation of the glass in our DFT code, 6 runs (111 atoms): 128 to 650 s each on 16 vCPUs (AMD EPYC).", "levels of the glass in our DFT code, once with HSE06 and twice with dielectric-dependent PBE0, 6 runs (111 atoms): 292 to 588 s each on 16 vCPUs (AMD EPYC, Intel Xeon).", "melt and quench of the insulator on the channel with PET-MAD, 10 runs (239 atoms): 868 to 1,263 s each on 16 vCPUs (AMD EPYC).", "r²SCAN relaxation of the stack in our DFT code, 10 runs (239 atoms): 219 to 522 s each on 16 vCPUs (AMD EPYC, Intel Xeon)."]}